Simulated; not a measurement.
{"formula": "TaV2Ru", "space_group": "F-43m", "property": "Mössbauer parameters", "of": {"nucleus": "99Ru"}, "method": {"name": "r²SCAN", "program": "dft", "known_error": "In our tests its isomer shifts missed 11 measured ones by 0.06 mm/s on average, of a range of 1.9."}, "notes": ["The parameters are for atoms at rest. Velocities are for the γ ray of 89.4 keV.", "The hyperfine field rests on the calculated magnetic order, leaves out its orbital and dipolar parts, which can be as large, and isn't given as a value. In our tests on two oxides, with parallel spins, it was 0.9 and 2.9 times the measured one.", "The isomer shift is against Ru metal, from the density at the nucleus by a straight line that is fitted to the measured shifts of 11 sites. Four of those are complex ions, which we calculated in salts of our own choice.", "The values leave out spin–orbit coupling.", "The remaining notes are on the crystal's structure and ground state.", "r²SCAN can give a metal moments that are too large, or that the real one lacks, and can choose the wrong order."], "values": {"sites": {"Ru": {"isomer_shift_mm_per_s": 0.19, "quadrupole_coupling_mm_per_s": 0, "contact_hyperfine_field_T": null}}}, "structure": {"cell": {"a": 6.152}, "sites": [["Ta", "4a", 0, 0, 0], ["V", "4b", 0.5, 0.5, 0.5], ["V", "4c", 0.25, 0.25, 0.25], ["Ru", "4d", 0.75, 0.75, 0.75]], "relaxed_in": "r²SCAN", "starting_structure": "a calculated one from the Open Quantum Materials Database"}, "ground_state": {"method": "r²SCAN", "program": "dft", "energy_above_hull_meV_per_atom": 64, "magnetic_order": "ferrimagnetic"}, "notes_on_the_results": {"notes": ["At Ru the calculation gives a contact hyperfine field of −3.6 T, counted as positive along the crystal's net spin moment.", "By Löwdin's projections, Ru's d orbitals hold 7.30 electrons. These counts move charge from anions to cations, so they compare only between sites with like neighbours, and to about 0.03 electron."]}, "run_times": {"this_property": ["r²SCAN single point with electric field gradients (4 atoms, 26×26×26 k-mesh, spin-polarised): 43 s on 16 vCPUs (AMD EPYC).", "r²SCAN single point with electric field gradients (4 atoms, 19×19×19 k-mesh, spin-polarised): 1.8 min on 4 vCPUs (AMD EPYC).", "r²SCAN single point (4 atoms, 15×15×15 k-mesh, spin-polarised): 49 s on 4 vCPUs (AMD EPYC).", "Together these used 22 vCPU-minutes."]}}